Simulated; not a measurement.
{"formula": "Ca3Ga2Ge4O14", "space_group": "C2", "property": "Raman spectrum", "method": {"name": "harmonic modes at Γ, from force constants, Born charges and Raman tensors by perturbation theory in r²SCAN, with Placzek's formula for a powder's areas at 532 nm and 300 K, off resonance", "program": "The DFT code, with our own scripts for the modes, their symmetries and their areas", "known_error": "In our tests on 40 insulators, half of 110 measured Raman lines were met within 1.4%, and nine in ten within 7%; the line of largest area was the one that is measured strongest in 8 of 10 crystals (whose spectra we took from memory), and no efficiency was set against a measured one."}, "notes": ["Strongest means of largest area. Widths aren't calculated, and a narrow line may stand taller.", "Only a few kinds of bond are examined in naming a mode's motion, so it may also stretch others.", "Stability away from Γ wasn't calculated.", "The remaining notes are on the crystal's structure and ground state.", "The gap in r²SCAN is typically 20 to 30% too narrow, by our tests."], "caution": "Some of these results are doubtful; see the notes after them.", "values": {"lines_allowed_by_symmetry": 66, "strongest_line_cm-1": 799, "strongest_line_percent_of_area": 22, "strongest_line_efficiency_1e-9_per_cm_per_sr": 62, "total_efficiency_1e-9_per_cm_per_sr": 280, "lines": [{"frequency_cm-1": 35, "symmetry": "B", "area_percent_of_strongest": null, "kinetic_energy_and_motion": "O 75%, Ca 22%"}, {"frequency_cm-1": 90, "symmetry": "A", "area_percent_of_strongest": 9, "kinetic_energy_and_motion": "Ga 50%, Ge 25%, O 18%"}, {"frequency_cm-1": 95, "symmetry": "B", "area_percent_of_strongest": 2, "kinetic_energy_and_motion": "O 55%, Ge 20%, Ga 20%"}, {"frequency_cm-1": 105, "symmetry": "B", "area_percent_of_strongest": 6, "kinetic_energy_and_motion": "Ge 51%, Ga 24%, O 23%"}, {"frequency_cm-1": 117, "symmetry": "B", "area_percent_of_strongest": 5, "kinetic_energy_and_motion": "Ca 49%, O 28%, Ge 19%"}, {"frequency_cm-1": 122, "symmetry": "A", "area_percent_of_strongest": 5, "kinetic_energy_and_motion": "Ca 67%, Ge 17%"}, {"frequency_cm-1": 135, "symmetry": "B", "area_percent_of_strongest": 4, "kinetic_energy_and_motion": "Ca 30%, O 24%, Ge 24%"}, {"frequency_cm-1": 142, "symmetry": "A", "area_percent_of_strongest": 3, "kinetic_energy_and_motion": "Ge 43%, O 35%, Ca 17%"}, {"frequency_cm-1": 143, "symmetry": "B", "area_percent_of_strongest": 3, "kinetic_energy_and_motion": "O 33%, Ge 31%, Ca 30%"}, {"frequency_cm-1": 154, "symmetry": "A", "area_percent_of_strongest": 3, "kinetic_energy_and_motion": "O 35%, Ca 33%, Ga 16%"}, {"frequency_cm-1": 160, "symmetry": "A", "area_percent_of_strongest": 1, "kinetic_energy_and_motion": "Ge 49%, O 36%"}, {"frequency_cm-1": 165, "symmetry": "B", "area_percent_of_strongest": 1, "kinetic_energy_and_motion": "Ca 49%, O 24%, Ga 17%"}, {"frequency_cm-1": 169, "symmetry": "B", "area_percent_of_strongest": "<1", "kinetic_energy_and_motion": "Ge 36%, Ca 26%, O 25%"}, {"frequency_cm-1": 172, "symmetry": "A", "area_percent_of_strongest": 2, "kinetic_energy_and_motion": "O 41%, Ge 31%, Ca 23%"}, {"frequency_cm-1": 184, "symmetry": "A", "area_percent_of_strongest": 7, "kinetic_energy_and_motion": "Ge 28%, O 26%, Ca 23%"}, {"frequency_cm-1": 185, "symmetry": "B", "area_percent_of_strongest": "<1", "kinetic_energy_and_motion": "O 46%, Ge 30%, Ga 20%"}, {"frequency_cm-1": 213, "symmetry": "B", "area_percent_of_strongest": 5, "kinetic_energy_and_motion": "Ca 41%, O 39%"}, {"frequency_cm-1": 219, "symmetry": "A", "area_percent_of_strongest": 9, "kinetic_energy_and_motion": "O 54%, Ca 28%"}, {"frequency_cm-1": 220, "symmetry": "B", "area_percent_of_strongest": 3, "kinetic_energy_and_motion": "Ca 59%, O 26%"}, {"frequency_cm-1": 220, "symmetry": "A", "area_percent_of_strongest": 4, "kinetic_energy_and_motion": "Ca 56%, O 25%"}, {"frequency_cm-1": 230, "symmetry": "A", "area_percent_of_strongest": 9, "kinetic_energy_and_motion": "O 47%, Ca 41%"}, {"frequency_cm-1": 236, "symmetry": "B", "area_percent_of_strongest": "<1", "kinetic_energy_and_motion": "Ca 51%, Ge 25%, O 15%"}, {"frequency_cm-1": 241, "symmetry": "A", "area_percent_of_strongest": 7, "kinetic_energy_and_motion": "O 42%, Ca 33%, Ga 23%"}, {"frequency_cm-1": 244, "symmetry": "B", "area_percent_of_strongest": 4, "kinetic_energy_and_motion": "O 61%, Ga 27%"}, {"frequency_cm-1": 251, "symmetry": "B", "area_percent_of_strongest": 5, "kinetic_energy_and_motion": "O 48%, Ge 25%, Ca 16%"}, {"frequency_cm-1": 253, "symmetry": "A", "area_percent_of_strongest": 2, "kinetic_energy_and_motion": "Ga 47%, O 45%"}, {"frequency_cm-1": 261, "symmetry": "A", "area_percent_of_strongest": 4, "kinetic_energy_and_motion": "O 81%"}, {"frequency_cm-1": 282, "symmetry": "B", "area_percent_of_strongest": "<1", "kinetic_energy_and_motion": "O 51%, Ca 27%, Ge 21%"}, {"frequency_cm-1": 285, "symmetry": "A", "area_percent_of_strongest": 1, "kinetic_energy_and_motion": "O 59%, Ga 22%"}, {"frequency_cm-1": 293, "symmetry": "B", "area_percent_of_strongest": "<1", "kinetic_energy_and_motion": "O 45%, Ca 26%, Ga 15%"}, {"frequency_cm-1": 306, "symmetry": "A", "area_percent_of_strongest": 2, "kinetic_energy_and_motion": "O 56%, Ge 41%"}, {"frequency_cm-1": 312, "symmetry": "B", "area_percent_of_strongest": 3, "kinetic_energy_and_motion": "O 59%, Ge 34%"}, {"frequency_cm-1": 313, "symmetry": "B", "area_percent_of_strongest": 4, "kinetic_energy_and_motion": "O 67%, Ge 21%"}, {"frequency_cm-1": 323, "symmetry": "A", "area_percent_of_strongest": 6, "kinetic_energy_and_motion": "O 78%"}, {"frequency_cm-1": 335, "symmetry": "B", "area_percent_of_strongest": 4, "kinetic_energy_and_motion": "O 55%, Ge 29%"}, {"frequency_cm-1": 339, "symmetry": "A", "area_percent_of_strongest": 5, "kinetic_energy_and_motion": "O 63%, Ge 15%"}, {"frequency_cm-1": 360, "symmetry": "B", "area_percent_of_strongest": 2, "kinetic_energy_and_motion": "O 49%, Ge 38%"}, {"frequency_cm-1": 368, "symmetry": "A", "area_percent_of_strongest": 13, "kinetic_energy_and_motion": "O 76%"}, {"frequency_cm-1": 372, "symmetry": "B", "area_percent_of_strongest": 2, "kinetic_energy_and_motion": "O 69%, Ge 24%"}, {"frequency_cm-1": 380, "symmetry": "A", "area_percent_of_strongest": 1, "kinetic_energy_and_motion": "O 88%"}, {"frequency_cm-1": 427, "symmetry": "A", "area_percent_of_strongest": 4, "kinetic_energy_and_motion": "O 87%"}, {"frequency_cm-1": 451, "symmetry": "B", "area_percent_of_strongest": 1, "kinetic_energy_and_motion": "O 92%"}, {"frequency_cm-1": 487, "symmetry": "B", "area_percent_of_strongest": 2, "kinetic_energy_and_motion": "O 84%"}, {"frequency_cm-1": 490, "symmetry": "A", "area_percent_of_strongest": 2, "kinetic_energy_and_motion": "O 79%"}, {"frequency_cm-1": 514, "symmetry": "B", "area_percent_of_strongest": 2, "kinetic_energy_and_motion": "O 84%"}, {"frequency_cm-1": 517, "symmetry": "A", "area_percent_of_strongest": 4, "kinetic_energy_and_motion": "O 87%"}, {"frequency_cm-1": 530, "symmetry": "B", "area_percent_of_strongest": 3, "kinetic_energy_and_motion": "O 84%"}, {"frequency_cm-1": 542, "symmetry": "A", "area_percent_of_strongest": 69, "kinetic_energy_and_motion": "O 83%"}, {"frequency_cm-1": 559, "symmetry": "B", "area_percent_of_strongest": 4, "kinetic_energy_and_motion": "O 78%, Ge 21%; stretches Ge–O"}, {"frequency_cm-1": 563, "symmetry": "A", "area_percent_of_strongest": 13, "kinetic_energy_and_motion": "O 82%, Ge 15%; stretches Ge–O"}, {"frequency_cm-1": 602, "symmetry": "B", "area_percent_of_strongest": 1, "kinetic_energy_and_motion": "O 80%; stretches Ge–O"}, {"frequency_cm-1": 608, "symmetry": "A", "area_percent_of_strongest": 57, "kinetic_energy_and_motion": "O 98%"}, {"frequency_cm-1": 643, "symmetry": "B", "area_percent_of_strongest": 2, "kinetic_energy_and_motion": "O 91%"}, {"frequency_cm-1": 655, "symmetry": "B", "area_percent_of_strongest": 1, "kinetic_energy_and_motion": "O 87%"}, {"frequency_cm-1": 657, "symmetry": "A", "area_percent_of_strongest": 2, "kinetic_energy_and_motion": "O 91%"}, {"frequency_cm-1": 730, "symmetry": "A", "area_percent_of_strongest": 3, "kinetic_energy_and_motion": "O 89%; stretches Ge–O"}, {"frequency_cm-1": 737, "symmetry": "B", "area_percent_of_strongest": 2, "kinetic_energy_and_motion": "O 90%; stretches Ge–O"}, {"frequency_cm-1": 763, "symmetry": "A", "area_percent_of_strongest": 2, "kinetic_energy_and_motion": "O 91%; stretches Ge–O"}, {"frequency_cm-1": 768, "symmetry": "A", "area_percent_of_strongest": 2, "kinetic_energy_and_motion": "O 92%; stretches Ge–O"}, {"frequency_cm-1": 797, "symmetry": "B", "area_percent_of_strongest": 3, "kinetic_energy_and_motion": "O 88%; stretches Ge–O"}, {"frequency_cm-1": 798, "symmetry": "B", "area_percent_of_strongest": 3, "kinetic_energy_and_motion": "O 88%; stretches Ge–O"}, {"frequency_cm-1": 799, "symmetry": "A", "area_percent_of_strongest": 100, "kinetic_energy_and_motion": "O 90%; stretches Ge–O"}, {"frequency_cm-1": 809, "symmetry": "B", "area_percent_of_strongest": 5, "kinetic_energy_and_motion": "O 83%, Ge 16%; stretches Ge–O"}, {"frequency_cm-1": 814, "symmetry": "A", "area_percent_of_strongest": 9, "kinetic_energy_and_motion": "O 90%; stretches Ge–O"}, {"frequency_cm-1": 837, "symmetry": "B", "area_percent_of_strongest": 1, "kinetic_energy_and_motion": "O 91%; stretches Ge–O"}, {"frequency_cm-1": 849, "symmetry": "A", "area_percent_of_strongest": 4, "kinetic_energy_and_motion": "O 93%; stretches Ge–O"}], "optical_modes_by_where_symmetry_allows_them": {"Raman and infrared": "32A + 34B"}, "mean_electronic_permittivity": 3.32}, "structure": {"cell": {"a": 13.868, "b": 8.166, "c": 4.97, "beta": 91.39}, "sites": [["Ca", "2a", 0, 0, 0], ["Ca", "4c", 0.2137, 0.3821, 0.9998], ["Ga", "4c", 0.1141, 0.7143, 0.4829], ["Ge", "2a", 0, 0.5912, 0], ["Ge", "2b", 0, 0.345, 0.5], ["Ge", "4c", 0.1688, 0.0919, 0.4663], ["O", "4c", 0.0351, 0.7608, 0.7634], ["O", "4c", 0.0681, 0.4384, 0.7556], ["O", "4c", 0.0713, 0.2045, 0.3127], ["O", "4c", 0.1095, 0.5579, 0.2168], ["O", "4c", 0.1539, 0.9033, 0.2997], ["O", "4c", 0.1651, 0.089, 0.8101], ["O", "4c", 0.2308, 0.6812, 0.6817]], "relaxed_in": "r²SCAN", "starting_structure": "a calculated one from the Materials Project"}, "ground_state": {"method": "r²SCAN", "program": "dft", "energy_above_hull_meV_per_atom": 31, "magnetic_order": "none"}, "notes_on_the_results": {"notes": ["Its lines under 50 cm⁻¹ aren't counted among the strongest, in the shares or in the efficiencies. They lie close to the laser's own line, and their areas go nearly as the inverse square of an unsure frequency. As calculated, and in percent of the strongest line above 50 cm⁻¹, the area is 2 at 35 cm⁻¹.", "The line at 542 cm⁻¹ is 69% as strong as the strongest, so the calculation's error could make them change places.", "In the vibration at 799 cm⁻¹, with the largest move of an atom taken as 0.1 Å, the first-order changes of length include −0.02 to +0.12 Å for Ge–O (1.71 to 2.00 Å long, and changing most at 1.71), −0.02 to +0.01 Å for Ga–O (1.83 to 1.90 Å long, and changing most at 1.90) and −0.04 to 0.00 Å for Ca–O (2.32 to 2.69 Å long, and changing most at 2.60).", "For the three strongest lines above 50 cm⁻¹, the sites with at least 15% of the kinetic energy are: O6 (68%) in the A line at 799 cm⁻¹; O3 (30%) and O5 (29%) in the A line at 542 cm⁻¹; O4 (52%), O1 (29%) and O2 (17%) in the A line at 608 cm⁻¹. An element's sites are numbered in the structure's order.", "The polar mode at 35 cm⁻¹ is so soft that a small error in the forces would move it far.", "Polar modes are given at their transverse frequencies, with only the Raman area that is scattered within about 15 cm⁻¹ of those. Their longitudinal and oblique waves scatter at other frequencies, up to 854 cm⁻¹, and are left out of the lines, the total and the shares."]}, "run_times": {"this_property": ["r²SCAN DFPT Γ-point phonons, permittivity and Born charges with their ground state (23 atoms, 36 k-points, further k-points of its own for the field's response): 66 s on 16 vCPUs (AMD EPYC).", "r²SCAN DFPT Raman tensors and χ⁽²⁾ with their ground state (23 atoms, 16 k-points, 45-point k-mesh for the density and further k-points of its own for the field's response): 1.9 min on 16 vCPUs (AMD EPYC).", "Together these used 48 vCPU-minutes."]}}